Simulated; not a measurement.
{"material": "A free film of β (C2/m) Ga2O3 with (100) faces, 6 layers of cations thick, in a 2×1 cell, at its crystal's own lattice, with 1 × (O added as a peroxide) on each face of the cell", "series": ["A free film of β (C2/m) Ga2O3 with (100) faces, 6 layers of cations thick, in a 2×1 cell, at its crystal's own lattice, with both faces ended alike. What changes is the ending."], "method": "Plane-wave PAW DFT in VASP 6.6.1, with static nuclei and a 600 eV cutoff, on a neutral periodic film of Ga24O38 with 14 Å of vacuum and a dipole correction. It was cut from the crystal's r²SCAN+rVV10 structure (indexed on a cell of 12.246, 3.042 and 5.813 Å at 90.0°, 103.8° and 90.0°), with a face of 6.084 × 5.813 Å at 90.0°. Energies are on a 3×3 k-mesh. Levels are on a 3×4 one with Γ, which can miss a band's edge, and so are HSE06's energies, as differences from r²SCAN+rVV10's. One-shot HSE06 is HSE06's energy and levels on r²SCAN+rVV10's orbitals, without self-consistency. There is no vibrational energy, substrate or electrode. The learned potential PET-MAD, with an electrostatic term of ours, relaxed 492 arrangements of a face on 2 cuts of the crystal, with the inside held, and then 16 whole films. It also relaxed 1 start made from the forms that like films take at another thickness or strain, in a smaller cell or in a like compound. With steps from PET-MAD, r²SCAN+rVV10 relaxed 1 structure. No larger cell was searched, and no other phase unless this film or a like one fell into it. Its cations were cut only as they can be in the face's smallest cell. Every atom was free, with no symmetry. The other functionals' values are single points on that structure and on its crystal's. By our own marks, a film keeps its phase if at most a twentieth of its middle layers' bonds break, as few are new, and as vectors they lie within 0.35 Å of the crystal's on average. A bond that moves by over 1.2 Å counts as broken.", "known_errors": ["We have no measured energy for this sort of ending.", "The crystals' ionisation energies in HSE06, one-shot or self-consistent, against 9 from photoemission on oxides and GaN: 7% off on average (our mark is 10%), and 3 are too large in size; the changes between them are 71% off (mark 50%), and 24 of 27 go the right way. This missed our marks.", "A search with twice the effort, from another seed, found a lower form, by over 0.02 J/m², in 3 of 34 films with an ending or moved ions that keep their phase. The largest gain was 0.09 J/m², or 8% of their mean surface energy.", "The records give the forms so found, but a film with no such start may have missed as much.", "In PBEsol, Quantum ESPRESSO's energies for each area differ from VASP's by 1.1% on average, in 82 of our bare films.", "On average over the 11 of our bare Ga2O3 films that had both, one-shot HSE06 differs from self-consistent HSE06 by 0.3% in the energy for each area, +0.09 eV (+1.2%) in the ionisation energy and +0.02 eV (+0.5%) in the gap."], "thickness_at_the_crystal's_density_nm": 1.78, "r²SCAN+rVV10_phase": "Of the 56 bonds that its middle has as cut, it has broken 0, and it has made 0 new. As vectors they lie 0.03 Å from the crystal's. The coordination there is 4.9. So it keeps its phase.", "energies": {"about": "The film's energy over that of its crystal and the gases, for the area of its two faces, so it's their mean. The cell takes up 1 O2, as free molecules at 0 K.", "surface_energy_J_per_m2": {"r²SCAN+rVV10": 1.379, "r²SCAN": 1.21, "PBEsol": 1.047, "LDA": 1.07, "one-shot HSE06": 1.124, "spread_as_percent_of_the_main_value": 24}, "the_compound's_usual_phase": "β (C2/m)", "the_film's_energy_over_that_phase's_crystal_and_the_gases_meV_per_cation": {"r²SCAN+rVV10": 253.6, "r²SCAN": 222.6, "PBEsol": 192.6, "LDA": 196.8, "one-shot HSE06": 206.7}, "coverage": "2.83 × (O added as a peroxide) per nm²", "energy_of_the_change_from_the_bare_film_eV": {"for": "each (O added as a peroxide)", "r²SCAN+rVV10": 1.082, "r²SCAN": 1.184, "PBEsol": 1.01, "LDA": 0.654, "one-shot HSE06": 1.293, "methods_agree_on_the_sign": "yes"}}, "r²SCAN+rVV10_stress": {"about": "The film's stress beyond its crystal's, as the mean of its two faces. It's positive where a face would shrink, and x is along the cell's first axis.", "surface_stress_N_per_m": {"xx": -1.77, "yy": 0.44, "xy": 0.72}}, "levels_eV": {"the_top's_vacuum_over_the_bottom's": {"r²SCAN+rVV10": 0.01, "r²SCAN": 0.01, "PBEsol": 0.0, "LDA": 0.0}, "about_the_edges": "Against the vacuum beside each face. The film's own edges are its last filled and first empty levels, wherever in the film they lie. The crystal's edges are those of the bulk, placed by the mean potential at the middle layers' cations, so they leave out surface states and confinement.", "the_film's_own_edges": {"r²SCAN+rVV10": {"top": {"ionisation_energy": 6.98, "electron_affinity": 4.84}, "bottom": {"ionisation_energy": 6.98, "electron_affinity": 4.83}, "gap": 2.14}, "one-shot HSE06": {"top": {"ionisation_energy": 7.91, "electron_affinity": 4.51}, "bottom": {"ionisation_energy": 7.91, "electron_affinity": 4.51}, "gap": 3.4}}, "the_crystal's_edges": {"r²SCAN+rVV10": {"top": {"ionisation_energy": 7.95, "electron_affinity": 5.01}, "bottom": {"ionisation_energy": 7.95, "electron_affinity": 5.01}, "gap": 2.94}, "one-shot HSE06": {"top": {"ionisation_energy": 8.8, "electron_affinity": 4.68}, "bottom": {"ionisation_energy": 8.8, "electron_affinity": 4.68}, "gap": 4.12}}, "change_in_the_crystal's_ionisation_energy_from_the_bare_film_as_the_faces'_mean": {"r²SCAN+rVV10": 0.62, "one-shot HSE06": 0.62, "methods_agree_on_the_sign": "yes"}, "a_triplet's_energy_over_this_state_in_r²SCAN+rVV10": "about 3.5. "}, "r²SCAN+rVV10_structure": {"about": "Coordinations are Hoppe's effective ones, with their weighted bond lengths. An anion's charge is Bader's, with its hydrogens'. A face's anions are those down to 1.2 Å under its outer layer of cations.", "space_group_within_0.05_A": "P-1", "its_cut_leaves_two_like_faces": true, "the_crystal": {"coordination": 4.9, "bond_A": 1.931, "bader_charge_e": 1.95, "anions": ["8 O on 3 cations at 1.89 Å, -1.30 e", "4 O on 4 cations at 2.01 Å, -1.31 e"]}, "layers_of_cations_from_the_top": {"coordination": [4.5, 4.9, 4.9, 4.9, 4.9, 4.5], "bond_A": [1.899, 1.929, 1.931, 1.931, 1.929, 1.899], "bader_charge_e": [1.95, 1.96, 1.96, 1.96, 1.96, 1.95]}, "spacings_between_them_A": [2.974, 2.945, 2.97, 2.944, 2.974], "their_changes_from_the_crystal's_percent": [0.1, -1.0, -0.1, -1.1, 0.1], "each_face's_anions_and_any_foreign_ones_inside": {"top": ["3 O on 3 cations at 1.91 Å, -1.27 e", "1 O of a peroxide on 1 cation at 1.90 Å, -0.64 e", "1 O of a peroxide on 2 cations at 1.95 Å, -0.73 e"], "bottom": ["3 O on 3 cations at 1.91 Å, -1.27 e", "1 O of a peroxide on 1 cation at 1.90 Å, -0.64 e", "1 O of a peroxide on 2 cations at 1.95 Å, -0.73 e"]}, "cell_A": [[6.084, 0.0, 0.0], [0.0, 5.813, 0.0], [0.0, 0.0, 31.1]], "fractional_positions": {"O": "0.9002 0.7415 0.7757; 0.6639 0.7602 0.7643; 0.2567 0.2561 0.7564; 0.7543 0.2927 0.7551; 0.2703 0.6908 0.7533; 0.9923 0.9845 0.6943; 0.4945 0.9967 0.6925; 0.0017 0.4954 0.6879; 0.5058 0.4954 0.6863; 0.2469 0.2140 0.6265; 0.7512 0.2129 0.6262; 0.2485 0.7696 0.6249; 0.7507 0.7696 0.6245; 0.4989 0.9698 0.5658; 0.9998 0.9685 0.5656; 0.4991 0.5224 0.5638; 0.9990 0.5220 0.5637; 0.7493 0.2389 0.5017; 0.2489 0.2392 0.5017; 0.2492 0.7508 0.4981; 0.7488 0.7510 0.4981; 0.4991 0.4681 0.4362; 0.9991 0.4677 0.4361; 0.4982 0.0216 0.4342; 0.9992 0.0204 0.4340; 0.7473 0.2203 0.3754; 0.2494 0.2202 0.3749; 0.7468 0.7769 0.3737; 0.2509 0.7759 0.3734; 0.9920 0.4939 0.3136; 0.4959 0.4940 0.3120; 0.0028 0.9926 0.3073; 0.5055 0.0048 0.3056; 0.2276 0.2982 0.2466; 0.7434 0.6963 0.2448; 0.2411 0.7329 0.2435; 0.8343 0.2289 0.2354; 0.5976 0.2472 0.2243", "Ga": "0.0234 0.4769 0.7495; 0.4993 0.4775 0.7472; 0.2458 0.9736 0.7280; 0.7414 0.0082 0.7274; 0.2518 0.4911 0.6544; 0.7556 0.4909 0.6535; 0.9990 0.0049 0.6310; 0.4987 0.0080 0.6305; 0.2488 0.7322 0.5602; 0.7494 0.7326 0.5601; 0.9993 0.2450 0.5352; 0.4990 0.2460 0.5351; 0.9992 0.7443 0.4648; 0.4988 0.7452 0.4646; 0.7488 0.2577 0.4397; 0.2493 0.2580 0.4396; 0.9993 0.9821 0.3693; 0.4991 0.9849 0.3688; 0.7422 0.4990 0.3463; 0.2458 0.4987 0.3455; 0.7560 0.9810 0.2724; 0.2517 0.0154 0.2720; 0.9986 0.5115 0.2526; 0.4745 0.5122 0.2505"}}, "run_times": ["a search of the faces with the learned potential PET-MAD, 6 runs (30 to 62 atoms): 118 to 187 s each on 16 vCPUs (AMD EPYC).", "relaxations with the learned potential PET-MAD, 3 runs (30 to 62 atoms): 27 to 47 s each on 8 vCPUs (AMD EPYC, Intel Xeon).", "a film's PBEsol single point in Quantum ESPRESSO (30 atoms): 456 s on 16 vCPUs (AMD EPYC).", "a crystal's PBEsol single point in Quantum ESPRESSO (10 atoms): 83 s on 8 vCPUs (AMD EPYC)."]}